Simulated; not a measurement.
{"molecule": "TaCl4(OPh)", "what": "How tetrachloro(phenoxo)tantalum ionises, takes up an electron and breaks into ions, in the gas", "formula": "C6H5Cl4OTa", "ligands": {"OPh": "phenoxo"}, "about": "Each species is calculated as one molecule in vacuum, in its lowest form found. Molecules are chosen to fill series, and some have never been made.", "series": ["The ions of TaCl4X, in the gas", "Ions by the loss of Cl from TaCl4X, in the gas", "Ions by the loss of X from TaCl4X, in the gas"], "method": {"program": "PySCF 2.15.1, with density fitting. Our own code converges most of its orbitals, by direct minimisation, moves the atoms, and does some of its sums in a faster order.", "structures": "Relaxed in ωB97X-D3(BJ) and def2-TZVP (def2-SVP on C and H past 12 atoms), with core potentials beyond Kr, and with diffuse s and p functions for an anion. Differences of its forces gave the harmonic vibrations. Hirshfeld's charges and spins rest on spherical, spin-restricted Hartree–Fock atoms in their ground configurations, with fractional fillings.", "search": "A neutral's shapes, conformers and spins were searched with the learned potential OrbMol-v2, and then with DFT. Each ion was relaxed in its likely spins, first in def2-SVP, from the neutral's structure, from forms that the potential proposed and, with up to 8 atoms, from stretched and bent ones. It's the lowest form that any start reached, even if its bonds changed. Other isomers weren't searched for, and may lie lower.", "energies": "Differences of single points on those structures, with all electrons and scalar relativity (X2C), in x2c-TZVPPall with diffuse s, p and d functions (on H, x2c-TZVPall with a diffuse s). Each electronic state is the lowest found in ωB97X-D3(BJ), and the other methods start from it. Open shells are unrestricted, and so is a singlet where that was found to lower it. The main method is ωB97M-V, whose VV10 term is added after convergence, and B2GP-PLYP is a double hybrid. Each species has the spin that is lowest in ωB97M-V, unless all three other functionals put another lower. PBE0, and r²SCAN more so, tend to spread a hole or an extra electron too widely, which makes such ions too stable. An anion counts only if it holds its electron, in ωB97M-V and at its own structure, since the energy of one that doesn't depends on the basis.", "shared_terms": "Every method's value includes the same spin–orbit shift, from two-component X2C with Boettger's screening, in a split-valence basis, with 30% exact and 70% non-collinear Slater exchange, whose spin part is scaled where a transition metal's spin would otherwise change. In tests that scaling itself lowered a state by up to 0.14 eV (2% of an ionisation energy), and which states had it isn't recorded. The shift can also miss much of a degenerate level's lowering, which matters most in small radicals of heavy metals. Adiabatic values and thresholds are for 0 K, with the same unscaled zero-point energies. Vertical ones have none. An affinity is positive where the anion lies below the neutral.", "neutrals_whose_search_was_refined_in_PBE0-D3(BJ)_in_dft": ["TaCl4(OPh)", "TaCl4", "OPh"]}, "checks_against_measurements": ["On 24 measured vertical ionisation energies of transition metals' compounds (d⁰ and d¹⁰ halides and oxides, metallocenes and two carbonyls), ωB97M-V is off by a mean of 0.22 eV (2.3%), which passes the limit of 5% that was set beforehand, as do its trends. It had no case like this one, so this counts as unchecked.", "On 23 measured adiabatic ionisation energies of transition metals' compounds (small oxides, carbonyls, Cp compounds and three monofluorides), ωB97M-V is off by a mean of 0.22 eV (2.9%), which passes the limit of 5% that was set beforehand, as do its trends. It had no case like this one, so this counts as unchecked.", "On 36 measured adiabatic electron affinities of transition metals' compounds (mostly oxides and carbonyls, with only two halides), ωB97M-V is off by a mean of 0.20 eV (9.8%), which passes the limit of 12% that was set beforehand, as do its trends. It had no case like this one, so this counts as unchecked.", "On 14 measured vertical detachment energies (two thirds of them of metal halides' closed-shell anions), ωB97M-V is off by a mean of 0.13 eV (2.7%), but that is too few to judge. It gave no value for 1 more. Its mean signed error is -2.0%, and its largest is 0.22 eV. Its differences between related molecules are 17% off, and 5 of the 5 that are clearly not zero have the right sign. The other methods' mean errors are PBE0-D3(BJ) 11.1% on 14, r²SCAN-D4 15.0% on 14, B2GP-PLYP-D3(BJ) 5.4% on 14, CCSD(T) 1.2% on 14.", "On 16 measured thresholds of dissociative ionisation (of halomethanes, three hydrides and three carbonyls), ωB97M-V is off by a mean of 0.25 eV (2.1%), which passes the limit of 3% that was set beforehand, as do its trends. It had no case like this one, so this counts as unchecked.", "Vertical affinities and the other thresholds have no check of their own."], "check_of_the_search": "120 of these molecules, of up to 25 atoms, were drawn at random and calculated again from other starts, with twice the search. Of 63 main-group ones, 59 kept their ionisation energies and adiabatic affinity within 0.05 eV (about 0.5% of an ionisation energy), and in 1 a value changed by over 0.2 eV or only one search found the ion. Of 57 with a transition metal, 54 kept their ionisation energies and adiabatic affinity within 0.05 eV (about 0.5% of an ionisation energy), and in none a value changed by over 0.2 eV or only one search found the ion.", "check_in_a_second_code": "Psi4 1.11 repeated ωB97M-V's single points for 56 small molecules drawn at random, from its own first guess and with no search for the electronic state. Of 99 adiabatic ionisation energies and affinities, 88 agree within 0.02 eV (about 0.2% of an ionisation energy, or 1% of an affinity), and 9 differ by over 0.1 eV. In 8 of those Psi4's total energies are the higher, as they would be if it stopped in a higher state. The median difference is 0.3 meV. ", "doubts": ["Some of these results are doubtful; see the notes after them."], "ionisation": {"vertical_ionisation_energy": {"eV": {"ωB97M-V": 8.97, "PBE0-D3(BJ)": 8.89, "r²SCAN-D4": 8.8, "B2GP-PLYP-D3(BJ)": 9.07}, "agreement": "They agree on its sign, and span 0.27 eV (3% of ωB97M-V's).", "of_which_eV": {"spin–orbit": 0.0}}, "adiabatic_ionisation_energy": {"eV": {"ωB97M-V": 8.37, "PBE0-D3(BJ)": 8.32, "r²SCAN-D4": 8.27, "B2GP-PLYP-D3(BJ)": 8.51}, "agreement": "They agree on its sign, and span 0.24 eV (3% of ωB97M-V's).", "of_which_eV": {"zero-point": -0.03, "spin–orbit": 0.02}}, "the_ion's_relaxation_from_the_neutral's_structure_in_ωB97M-V_eV": -0.6, "the_orbital_that_is_emptied_in_ωB97M-V": {"percent_on": {"C 2p": 80, "O 2p": 12}, "rms_radius_Å": 2.2, "without_that_electron_it_is_a": "doublet"}}, "attachment": {"vertical_electron_affinity": {"eV": {"ωB97M-V": 1.71, "PBE0-D3(BJ)": 1.58, "r²SCAN-D4": 1.48, "B2GP-PLYP-D3(BJ)": 1.42}, "agreement": "They agree on its sign, and span 0.29 eV (17% of ωB97M-V's).", "of_which_eV": {"spin–orbit": 0.09}}, "adiabatic_electron_affinity": {"eV": {"ωB97M-V": 2.41, "PBE0-D3(BJ)": 2.15, "r²SCAN-D4": 2.0, "B2GP-PLYP-D3(BJ)": 2.09}, "agreement": "They agree on its sign, and span 0.41 eV (17% of ωB97M-V's).", "of_which_eV": {"zero-point": 0.05, "spin–orbit": 0.04}}, "anion's_vertical_detachment_energy": {"eV": {"ωB97M-V": 2.75, "PBE0-D3(BJ)": 2.51, "r²SCAN-D4": 2.31, "B2GP-PLYP-D3(BJ)": 2.41}, "agreement": "They agree on its sign, and span 0.44 eV (16% of ωB97M-V's).", "of_which_eV": {"spin–orbit": 0.06}}, "the_ion's_relaxation_from_the_neutral's_structure_in_ωB97M-V_eV": -0.7, "the_extra_electron's_orbital_in_the_relaxed_anion_in_ωB97M-V": {"percent_on": {"Ta 5d": 68, "Cl 3p": 24, "beyond the free atoms' filled and partly filled shells": 7}, "rms_radius_Å": 1.7, "without_that_electron_it_is_a": "singlet"}}, "breaking": {"a_threshold_is": "The least energy that an electron has to bring, for two parts at rest in their lowest forms. An ion can appear later than that, since no barrier or rate of breaking is calculated, and attachment happens only at the molecule's resonances, which aren't calculated either. A negative threshold means that the step gives out energy. To break a bond into neutrals or an ion pair, an electron usually has to excite the molecule first, which can take several eV more than the energy given. Only the breaks that are listed were calculated, and another, such as one within a ligand or the loss of H2 or HX, may need less.", "breaks": [{"parts": [{"species": "TaCl3(OPh)", "name": "trichloro(phenoxo)tantalum", "spins": {"TaCl3(OPh)": "doublet", "TaCl3(OPh)⁺": "singlet", "TaCl3(OPh)⁻": "singlet"}, "in_ωB97M-V_eV": {"adiabatic ionisation energy": 6.51, "adiabatic electron affinity": 1.86}}, {"species": "Cl", "name": "chlorine atom", "spins": {"Cl": "doublet", "Cl⁺": "triplet", "Cl⁻": "singlet"}, "in_ωB97M-V_eV": {"adiabatic ionisation energy": 12.99, "adiabatic electron affinity": 3.59}}], "thresholds": [{"bond dissociation energy at 0 K": "TaCl4(OPh) → TaCl3(OPh) + Cl", "eV": {"ωB97M-V": 3.8, "PBE0-D3(BJ)": 3.91, "r²SCAN-D4": 4.03, "B2GP-PLYP-D3(BJ)": 4.03}, "agreement": "They agree on its sign, and span 0.23 eV (6% of ωB97M-V's).", "of_which_eV": {"zero-point": -0.06, "spin–orbit": -0.07}}, {"dissociative ionisation": "e⁻ + TaCl4(OPh) → TaCl3(OPh)⁺ + Cl + 2 e⁻", "eV": {"ωB97M-V": 10.31, "PBE0-D3(BJ)": 10.28, "r²SCAN-D4": 10.31, "B2GP-PLYP-D3(BJ)": 10.29}, "agreement": "They agree on its sign, and span 0.03 eV (0% of ωB97M-V's).", "of_which_eV": {"zero-point": -0.04, "spin–orbit": -0.06}, "dissociation_energy_of_TaCl4(OPh)⁺_into_these_in_ωB97M-V_eV": 1.95}, {"dissociative ionisation": "e⁻ + TaCl4(OPh) → TaCl3(OPh) + Cl⁺ + 2 e⁻", "eV": {"ωB97M-V": 16.79, "PBE0-D3(BJ)": 16.88, "r²SCAN-D4": 17.06, "B2GP-PLYP-D3(BJ)": 16.92}, "agreement": "They agree on its sign, and span 0.27 eV (2% of ωB97M-V's).", "of_which_eV": {"zero-point": -0.06, "spin–orbit": -0.04}, "dissociation_energy_of_TaCl4(OPh)⁺_into_these_in_ωB97M-V_eV": 8.42}, {"dissociative attachment": "e⁻ + TaCl4(OPh) → TaCl3(OPh)⁻ + Cl", "eV": {"ωB97M-V": 1.94, "PBE0-D3(BJ)": 2.28, "r²SCAN-D4": 2.39, "B2GP-PLYP-D3(BJ)": 2.33}, "agreement": "They agree on its sign, and span 0.45 eV (23% of ωB97M-V's).", "of_which_eV": {"zero-point": -0.08, "spin–orbit": -0.12}, "dissociation_energy_of_TaCl4(OPh)⁻_into_these_in_ωB97M-V_eV": 4.35}, {"dissociative attachment": "e⁻ + TaCl4(OPh) → TaCl3(OPh) + Cl⁻", "eV": {"ωB97M-V": 0.22, "PBE0-D3(BJ)": 0.39, "r²SCAN-D4": 0.46, "B2GP-PLYP-D3(BJ)": 0.52}, "agreement": "They agree on its sign, and span 0.30 eV (136% of ωB97M-V's).", "of_which_eV": {"zero-point": -0.06, "spin–orbit": -0.03}, "dissociation_energy_of_TaCl4(OPh)⁻_into_these_in_ωB97M-V_eV": 2.62}, {"ion pair": "e⁻ + TaCl4(OPh) → TaCl3(OPh)⁺ + Cl⁻ + e⁻", "eV": {"ωB97M-V": 6.73, "PBE0-D3(BJ)": 6.76, "r²SCAN-D4": 6.74, "B2GP-PLYP-D3(BJ)": 6.78}, "agreement": "They agree on its sign, and span 0.05 eV (1% of ωB97M-V's).", "of_which_eV": {"zero-point": -0.04, "spin–orbit": -0.02}}]}, {"parts": [{"species": "TaCl4", "name": "tantalum tetrachloride", "spins": {"TaCl4": "doublet", "TaCl4⁺": "singlet", "TaCl4⁻": "triplet"}, "in_ωB97M-V_eV": {"adiabatic ionisation energy": 7.26, "adiabatic electron affinity": 1.92}}, {"species": "OPh", "name": "phenoxyl radical", "spins": {"OPh": "doublet", "OPh⁺": "singlet", "OPh⁻": "singlet"}, "in_ωB97M-V_eV": {"adiabatic ionisation energy": 8.56, "adiabatic electron affinity": 2.2}}], "thresholds": [{"bond dissociation energy at 0 K": "TaCl4(OPh) → TaCl4 + OPh", "eV": {"ωB97M-V": 3.16, "PBE0-D3(BJ)": 3.22, "r²SCAN-D4": 3.28, "B2GP-PLYP-D3(BJ)": 3.68}, "agreement": "They agree on its sign, and span 0.52 eV (16% of ωB97M-V's).", "of_which_eV": {"zero-point": -0.12, "spin–orbit": 0.0}}, {"dissociative ionisation": "e⁻ + TaCl4(OPh) → TaCl4⁺ + OPh + 2 e⁻", "eV": {"ωB97M-V": 10.42, "PBE0-D3(BJ)": 10.35, "r²SCAN-D4": 10.3, "B2GP-PLYP-D3(BJ)": 10.71}, "agreement": "They agree on its sign, and span 0.41 eV (4% of ωB97M-V's).", "of_which_eV": {"zero-point": -0.09, "spin–orbit": 0.02}, "dissociation_energy_of_TaCl4(OPh)⁺_into_these_in_ωB97M-V_eV": 2.06}, {"dissociative ionisation": "e⁻ + TaCl4(OPh) → TaCl4 + OPh⁺ + 2 e⁻", "eV": {"ωB97M-V": 11.73, "PBE0-D3(BJ)": 11.92, "r²SCAN-D4": 12.04, "B2GP-PLYP-D3(BJ)": 12.07}, "agreement": "They agree on its sign, and span 0.34 eV (3% of ωB97M-V's).", "of_which_eV": {"zero-point": -0.09, "spin–orbit": 0.0}, "dissociation_energy_of_TaCl4(OPh)⁺_into_these_in_ωB97M-V_eV": 3.36}, {"dissociative attachment": "e⁻ + TaCl4(OPh) → TaCl4⁻ + OPh", "eV": {"ωB97M-V": 1.24, "PBE0-D3(BJ)": 1.42, "r²SCAN-D4": 1.58, "B2GP-PLYP-D3(BJ)": 1.94}, "agreement": "They agree on its sign, and span 0.70 eV (56% of ωB97M-V's).", "of_which_eV": {"zero-point": -0.15, "spin–orbit": -0.02}, "dissociation_energy_of_TaCl4(OPh)⁻_into_these_in_ωB97M-V_eV": 3.65}, {"dissociative attachment": "e⁻ + TaCl4(OPh) → TaCl4 + OPh⁻", "eV": {"ωB97M-V": 0.97, "PBE0-D3(BJ)": 1.06, "r²SCAN-D4": 1.12, "B2GP-PLYP-D3(BJ)": 1.28}, "agreement": "They agree on its sign, and span 0.31 eV (32% of ωB97M-V's).", "of_which_eV": {"zero-point": -0.15, "spin–orbit": 0.0}, "dissociation_energy_of_TaCl4(OPh)⁻_into_these_in_ωB97M-V_eV": 3.37}, {"ion pair": "e⁻ + TaCl4(OPh) → TaCl4⁺ + OPh⁻ + e⁻", "eV": {"ωB97M-V": 8.22, "PBE0-D3(BJ)": 8.19, "r²SCAN-D4": 8.14, "B2GP-PLYP-D3(BJ)": 8.31}, "agreement": "They agree on its sign, and span 0.17 eV (2% of ωB97M-V's).", "of_which_eV": {"zero-point": -0.13, "spin–orbit": 0.02}}]}], "notes": ["In ωB97M-V the lowest dissociative ionisation here is e⁻ + TaCl4(OPh) → TaCl3(OPh)⁺ + Cl + 2 e⁻, at 10.31 eV. Another is lower in r²SCAN-D4.", "In ωB97M-V the lowest dissociative attachment here is e⁻ + TaCl4(OPh) → TaCl3(OPh) + Cl⁻, at 0.22 eV. It's the lowest in the other methods too."]}, "structures": [{"species": "TaCl4(OPh)", "spin": "singlet", "in_ωB97X-D3(BJ)": {"parts": [{"part": "Ta", "count": 1, "Hirshfeld_charge_e": 0.65}, {"part": "Cl", "count": 1, "distances_Å": {"Ta–Cl": 2.329}, "Hirshfeld_charge_e": -0.2}, {"part": "Cl", "count": 2, "distances_Å": {"Ta–Cl": 2.291}, "Hirshfeld_charge_e": -0.13}, {"part": "Cl", "count": 1, "distances_Å": {"Ta–Cl": 2.279}, "Hirshfeld_charge_e": -0.12}, {"part": "OPh", "count": 1, "distances_Å": {"Ta–O": 1.858}, "Hirshfeld_charge_e": -0.08}], "angles_degrees": {"Cl–Ta–Cl": [89, 91, 119, 120, 121], "Cl–Ta–O": [88, 89, 93, 176]}, "zero_point_energy_eV": 2.758, "atoms_Å": "Ta 0.000 0.000 0.000; Cl -0.182 -0.706 2.212; Cl -1.547 1.631 0.441; Cl -0.666 -2.075 -0.693; Cl 2.223 0.430 0.257; C 0.626 1.432 -3.898; C 0.246 1.826 -5.180; C -1.090 1.736 -5.582; C -2.053 1.254 -4.694; C -1.690 0.855 -3.407; C -0.351 0.950 -3.025; O 0.012 0.564 -1.770; H 1.664 1.492 -3.563; H 1.002 2.205 -5.873; H -1.380 2.045 -6.590; H -3.099 1.183 -5.004; H -2.428 0.474 -2.698"}}, {"species": "TaCl4(OPh)⁺", "spin": "doublet", "⟨S²⟩_in_ωB97M-V": 0.78, "starts_relaxed": {"by the learned potential": 25, "by DFT": 3}, "in_ωB97X-D3(BJ)": {"parts": [{"part": "Ta", "count": 1, "Hirshfeld_charge_e": 0.68, "Hirshfeld_spin": 0.01}, {"part": "Cl", "count": 1, "distances_Å": {"Ta–Cl": 2.246}, "Hirshfeld_charge_e": -0.04, "Hirshfeld_spin": 0.0}, {"part": "Cl", "count": 2, "distances_Å": {"Ta–Cl": 2.259}, "Hirshfeld_charge_e": -0.06, "Hirshfeld_spin": 0.01}, {"part": "Cl", "count": 1, "distances_Å": {"Ta–Cl": 2.235}, "Hirshfeld_charge_e": -0.02, "Hirshfeld_spin": 0.0}, {"part": "OPh", "count": 1, "distances_Å": {"Ta–O": 2.071}, "Hirshfeld_charge_e": 0.5, "Hirshfeld_spin": 0.97}], "angles_degrees": {"Cl–Ta–Cl": [93, 97, 118, 122], "Cl–Ta–O": [84, 89, 175]}, "zero_point_energy_eV": 2.733, "atoms_Å": "Ta 0.000 0.000 0.000; Cl -0.547 -0.839 2.010; Cl -1.391 1.768 0.207; Cl -0.604 -1.881 -1.097; Cl 2.170 0.321 0.429; C 0.750 1.579 -4.054; C 0.267 1.902 -5.296; C -1.106 1.709 -5.591; C -2.002 1.187 -4.619; C -1.546 0.855 -3.370; C -0.149 1.044 -3.055; O 0.321 0.747 -1.904; H 1.799 1.709 -3.779; H 0.933 2.306 -6.062; H -1.485 1.968 -6.584; H -3.056 1.052 -4.875; H -2.212 0.452 -2.604"}}, {"species": "TaCl4(OPh)⁻", "spin": "doublet", "⟨S²⟩_in_ωB97M-V": 0.75, "starts_relaxed": {"by the learned potential": 25, "by DFT": 3}, "in_ωB97X-D3(BJ)": {"parts": [{"part": "Ta", "count": 1, "Hirshfeld_charge_e": 0.49, "Hirshfeld_spin": 0.78}, {"part": "Cl", "count": 1, "distances_Å": {"Ta–Cl": 2.416}, "Hirshfeld_charge_e": -0.35, "Hirshfeld_spin": 0.06}, {"part": "Cl", "count": 2, "distances_Å": {"Ta–Cl": 2.35}, "Hirshfeld_charge_e": -0.27, "Hirshfeld_spin": 0.05}, {"part": "Cl", "count": 1, "distances_Å": {"Ta–Cl": 2.42}, "Hirshfeld_charge_e": -0.32, "Hirshfeld_spin": 0.06}, {"part": "OPh", "count": 1, "distances_Å": {"Ta–O": 1.895}, "Hirshfeld_charge_e": -0.27, "Hirshfeld_spin": 0.0}], "angles_degrees": {"Cl–Ta–Cl": [90, 116, 180], "Cl–Ta–O": [89, 91, 122]}, "zero_point_energy_eV": 2.713, "atoms_Å": "Ta 0.000 0.000 0.000; Cl 0.270 -1.939 -1.416; Cl -2.334 -0.133 -0.240; Cl 0.930 -1.172 1.808; Cl -0.259 1.945 1.415; C 2.673 2.628 -0.398; C 3.501 3.715 -0.680; C 3.535 4.276 -1.960; C 2.727 3.736 -2.965; C 1.894 2.649 -2.697; C 1.866 2.094 -1.411; O 1.069 1.035 -1.174; H 2.624 2.193 0.602; H 4.125 4.131 0.117; H 4.186 5.130 -2.173; H 2.743 4.166 -3.972; H 1.257 2.212 -3.470"}}], "notes_on_the_results": {"doubts": ["ωB97M-V lies 0.34 eV outside the other functionals' range for e⁻ + TaCl4(OPh) → TaCl3(OPh)⁻ + Cl, so the main value is unsure. In smaller compounds of transition metals where it did so, CCSD(T) usually lay towards the others.", "In ωB97M-V, TaCl3(OPh)⁻ is a mixture of spins (⟨S²⟩ is 0.15, against 0.00 for a pure singlet), and no energy is corrected for that.", "The singlet of TaCl4⁻ lies too close to its triplet to be sure of its spin.", "In the reference determinant of B2GP-PLYP-D3(BJ), OPh is a mixture of spins (⟨S²⟩ is 0.97, against 0.75 for a pure doublet), which makes B2GP-PLYP-D3(BJ) less sure."]}, "run_times": ["ωB97X-D3(BJ) relaxations of a neutral species, with its vibrations, and its single points in four functionals and with spin–orbit coupling, and its ions at that structure, its Hartree–Fock orbitals and its dipole in small fields, in PySCF, 2 runs (16 to 17 atoms): 2,333 to 2,845 s each on 16 vCPUs (AMD EPYC, Intel Xeon).", "search over the ions' shapes, conformers and spins, with the learned potential OrbMol-v2, 4 runs (5 to 17 atoms): 27 to 82 s each on 4 vCPUs (AMD EPYC).", "ωB97X-D3(BJ) relaxations of a cation, with its vibrations, and its single points in four functionals and with spin–orbit coupling, in PySCF, 2 runs (16 to 17 atoms): 753 to 4,002 s each on 16 vCPUs (Intel Xeon).", "ωB97X-D3(BJ) relaxations of an anion, with its vibrations, and its single points in four functionals and with spin–orbit coupling, in PySCF, 2 runs (16 to 17 atoms): 2,156 to 2,288 s each on 16 vCPUs (AMD EPYC).", "search over shapes, conformers and spins, with the learned potential OrbMol-v2 (16 atoms): 47 s on 4 vCPUs (AMD EPYC).", "ωB97X-D3(BJ) relaxations of a neutral species, with its vibrations, and its single points in four functionals and with spin–orbit coupling, and its ions at that structure, its Hartree–Fock orbitals and its dipole in small fields, in PySCF (1 atoms): 20 s on 4 vCPUs (AMD EPYC).", "ωB97X-D3(BJ) relaxations of a cation, with its vibrations, and its single points in four functionals and with spin–orbit coupling, in PySCF (1 atoms): 14 s on 4 vCPUs (AMD EPYC).", "ωB97X-D3(BJ) relaxations of an anion, with its vibrations, and its single points in four functionals and with spin–orbit coupling, in PySCF (1 atoms): 13 s on 4 vCPUs (AMD EPYC).", "ωB97X-D3(BJ) relaxations of a neutral species, with its vibrations, and its single points in four functionals and with spin–orbit coupling, and its ions at that structure, its Hartree–Fock orbitals and its dipole in small fields, in PySCF, 2 runs (5 to 12 atoms): 668 to 790 s each on 8 vCPUs (AMD EPYC).", "ωB97X-D3(BJ) relaxations of a cation, with its vibrations, and its single points in four functionals and with spin–orbit coupling, in PySCF, 2 runs (5 to 12 atoms): 286 to 761 s each on 8 vCPUs (AMD EPYC).", "ωB97X-D3(BJ) relaxations of an anion, with its vibrations, and its single points in four functionals and with spin–orbit coupling, in PySCF, 2 runs (5 to 12 atoms): 886 to 1,325 s each on 8 vCPUs (AMD EPYC)."]}